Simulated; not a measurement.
{"material": "amorphous SiO₂/largely crystalline HfO₂ with an oxide layer of 75% Rb and 25% Ga", "family": "dipole layers between amorphous silica and largely crystalline hafnia", "design": {"dopant": "Ga", "codopant": "Rb", "share": 75}, "added_cations_1e14_per_cm2": {"Ga": 1.81, "Rb": 5.44}, "method": "Learned potentials made this structure. NEP89 quenched the two films, and PET-MAD relaxed them, and then, with every mass set to 25 u, melted the middle of the stack at 5000 K, held it at 3200 K for 4.5 ps, cooled it to 1400 K in 9 ps and then to 100 K, and relaxed it. r²SCAN at 500 eV (PAW, Γ point, dipole correction) then relaxed it for up to 12 steps, towards 0.12 eV/Å. Atoms tagged 0 stayed where the potentials put them, and those tagged 2 moved as one body. The undoped stacks' and crystalline oxides' values were calculated beforehand in the DFT code, with the same PAW files. A threshold shift is the vacuum step of a blank, which is the same stack with a layer of HfO₂, less this stack's.", "check_against_measurements": "This method missed its check: for six elements, differences between mean shifts were 0.32 V off, where 0.25 was allowed and predicting no change gives 0.44. That supports a large change's direction, and not its size. The other quantities are unchecked. No measured shift was compared for Ga. No measured shift was compared for Rb.", "limits": "There is no silicon channel, gate metal or fixed charge, and the layer was put at the interface by hand. The potentials have no explicit long-range electrostatics. PET-MAD's energies favour large dipoles more than r²SCAN's do, so it probably exaggerates differences between layers. The slab's free faces can set its gap. The melt's height is fixed by an assumed volume for each oxide, which the added thickness mostly repeats.", "note": "This is one small glass. Its step scatters from glass to glass by 0.6 to 1.2 V, depending on the layer, so only the mean of many is a prediction. A state's shares are as the DFT code divides it among the atoms, and another division would give other shares.", "zero_of_the_shifts": "The blank only adds HfO₂ to HfO₂, which should shift nothing, yet its vacuum step lies 0.26 ± 0.05 V from that of the stack with no layer, for an unknown cause. So the zero of these shifts is unsure by about that much, and those from the blank were mostly more negative than the measured ones.", "threshold_shift_of_all_cells_V": {"mean": -1.394, "standard_error": 0.114, "cells": 125, "mean_from_the_stack_with_no_layer": -1.127}, "r2SCAN": {"vacuum_step_hafnia_less_silica_eV": -0.034, "slab_gap_eV": 3.939, "highest_filled_state_shares": {"O": 0.95, "Si": 0.0, "Hf": 0.05, "Rb": 0.0, "Ga": 0.0}, "lowest_empty_state_shares": {"O": 0.61, "Si": 0.36, "Hf": 0.01, "Rb": 0.02, "Ga": 0.01}, "threshold_shift_V": -1.584, "largest_force_left_eV_per_angstrom": 0.052, "dopants": {"Ga": {"effective_coordination_number": 3.95, "oxygen_bond_angstrom": 1.831, "share_of_its_oxygens_on_Si": 0.5, "share_of_its_oxygens_on_Hf": 0.5}, "Rb": {"effective_coordination_number": 7.12, "oxygen_bond_angstrom": 2.899, "share_of_its_oxygens_on_Si": 0.57, "share_of_its_oxygens_on_Hf": 0.62}}, "Si_O_Si_bridges": 41, "oxygens_on_one_Si": 13, "O_O_bonds": 0}, "structure_from_the_learned_potentials": {"cell_angstrom": [10.5, 10.5, 29.0], "elements": "O O O O O O Si Si O Si Si O Si Si O O O Si O O O O O Si O Si O O O O O O Si O O Si Si Si O Si O O O O Si O O O Si O O Si Si Si O Si O O O Si O Si O O O Si O O O Si O O O Hf O Hf O O Hf O O O O O Hf Hf O O O O O O Hf O Hf O O O O Hf O O O O O O Hf Hf Hf Hf O O Hf O O O Hf Hf O O O Hf O O O Hf Hf Hf O Hf O O O Hf Hf O O Hf O O O O O Hf O O Rb Ga Rb O O O Ga O Rb Rb Rb Rb", "tags": "01001011010111000000111110000110010111011001010100001110001000111111111121122112221212221211211211112221111212112222212221212222212112111211211111111111111111", "positions_angstrom": [[6.141, 8.973, 7.351], [0.211, 3.473, 12.531], [9.391, 1.949, 9.111], [10.166, 5.298, 6.305], [0.866, 7.868, 10.04], [6.963, 2.756, 8.463], [8.349, 3.213, 9.266], [10.126, 8.664, 14.235], [1.742, 6.793, 5.533], [5.0, 8.628, 10.233], [8.683, 5.002, 6.911], [8.834, 0.262, 11.203], [6.696, 5.695, 13.612], [0.394, 10.255, 16.758], [5.403, 3.307, 6.506], [3.148, 7.397, 7.71], [1.824, 9.548, 8.034], [3.17, 6.574, 6.305], [3.683, 3.306, 8.483], [4.172, 9.455, 9.1], [4.205, 0.74, 13.144], [8.465, 1.844, 13.298], [8.955, 7.36, 10.972], [3.413, 3.309, 10.087], [4.449, 7.086, 10.306], [0.199, 6.823, 6.055], [8.494, 9.266, 6.627], [4.538, 7.1, 5.577], [6.724, 8.22, 5.056], [3.758, 1.838, 10.767], [2.534, 4.719, 12.981], [7.877, 6.436, 6.69], [0.592, 8.653, 8.621], [1.963, 3.8, 10.56], [10.077, 9.801, 9.104], [9.04, 0.41, 9.597], [0.035, 7.348, 11.352], [5.278, 9.968, 13.123], [7.638, 0.006, 8.865], [7.376, 7.204, 11.168], [1.646, 10.28, 17.848], [3.407, 5.007, 6.557], [8.854, 4.558, 8.484], [0.623, 5.87, 11.583], [5.357, 8.448, 5.994], [6.602, 8.466, 10.433], [4.016, 9.436, 6.336], [1.961, 10.397, 11.689], [8.147, 7.855, 5.845], [7.968, 3.675, 6.226], [6.979, 1.038, 6.518], [7.304, 10.127, 7.339], [3.323, 0.571, 11.719], [5.251, 5.673, 9.964], [6.748, 10.486, 12.816], [4.506, 4.257, 7.472], [0.11, 7.644, 7.457], [5.345, 5.358, 8.386], [4.591, 9.563, 11.571], [3.329, 9.028, 7.784], [9.567, 7.525, 5.077], [6.842, 2.643, 6.854], [8.122, 3.435, 10.824], [0.257, 8.146, 12.777], [5.064, 8.95, 14.306], [8.365, 0.344, 12.752], [4.507, 4.408, 10.646], [9.024, 9.771, 13.763], [6.769, 5.871, 10.462], [1.33, 4.445, 11.955], [7.925, 4.672, 13.402], [0.689, 9.445, 15.261], [10.35, 3.736, 23.942], [5.183, 9.869, 19.145], [10.372, 4.791, 20.228], [10.348, 10.427, 22.417], [5.099, 9.308, 22.13], [8.911, 6.57, 18.187], [5.215, 6.17, 19.679], [5.098, 6.586, 21.931], [5.099, 4.057, 22.121], [6.846, 3.737, 23.94], [7.468, 4.572, 17.427], [8.598, 9.312, 22.124], [5.156, 2.434, 20.006], [6.848, 5.175, 22.411], [10.351, 6.543, 23.882], [10.346, 1.293, 23.894], [9.228, 2.715, 18.605], [1.597, 9.307, 22.125], [6.918, 5.411, 20.287], [3.313, 5.487, 20.278], [1.598, 7.834, 23.514], [3.424, 10.204, 20.187], [0.712, 3.302, 16.753], [8.599, 4.062, 22.128], [9.858, 9.217, 17.475], [5.013, 3.644, 15.788], [1.493, 4.857, 17.915], [8.058, 8.534, 18.177], [5.106, 1.336, 21.933], [8.598, 6.589, 21.928], [3.345, 8.983, 23.944], [7.199, 2.867, 20.02], [6.254, 8.075, 19.367], [1.347, 2.448, 18.561], [3.662, 4.674, 14.677], [1.598, 2.588, 23.519], [8.472, 4.454, 19.262], [5.098, 7.836, 23.517], [3.746, 6.528, 15.318], [7.717, 10.497, 18.274], [10.35, 5.173, 22.411], [3.349, 6.54, 23.886], [1.603, 6.584, 21.928], [10.347, 8.984, 23.941], [3.348, 10.421, 22.416], [5.285, 7.709, 16.067], [6.848, 6.543, 23.885], [6.849, 8.985, 23.943], [8.599, 1.341, 21.933], [1.769, 0.868, 19.638], [1.6, 4.054, 22.124], [4.648, 9.087, 17.333], [3.35, 3.734, 23.941], [3.349, 5.173, 22.411], [8.598, 7.839, 23.513], [5.1, 2.589, 23.515], [3.351, 1.292, 23.886], [8.432, 1.222, 19.722], [1.594, 1.334, 21.936], [6.644, 0.234, 20.404], [5.032, 1.25, 18.47], [6.849, 10.427, 22.418], [8.563, 6.036, 16.229], [10.356, 0.302, 20.21], [5.231, 5.111, 13.324], [8.599, 2.589, 23.52], [5.03, 4.144, 18.927], [3.116, 2.574, 20.236], [6.853, 1.294, 23.893], [7.259, 8.101, 16.522], [2.211, 3.528, 15.534], [1.802, 4.167, 19.687], [0.083, 1.299, 16.373], [6.957, 7.086, 12.725], [3.613, 1.014, 16.049], [8.935, 3.444, 12.482], [1.616, 7.229, 16.808], [5.15, 6.317, 17.623], [9.806, 4.53, 16.063], [6.729, 6.132, 15.186], [5.637, 4.511, 17.222], [9.599, 7.364, 15.036], [0.5, 7.786, 19.862], [2.938, 7.55, 12.794], [7.797, 1.927, 16.088], [5.936, 2.752, 12.31]]}, "structure_after_r2SCAN": {"cell_angstrom": [10.5, 10.5, 29.0], "elements": "O O O O O O Si Si O Si Si O Si Si O O O Si O O O O O Si O Si O O O O O O Si O O Si Si Si O Si O O O O Si O O O Si O O Si Si Si O Si O O O Si O Si O O O Si O O O Si O O O Hf O Hf O O Hf O O O O O Hf Hf O O O O O O Hf O Hf O O O O Hf O O O O O O Hf Hf Hf Hf O O Hf O O O Hf Hf O O O Hf O O O Hf Hf Hf O Hf O O O Hf Hf O O Hf O O O O O Hf O O Rb Ga Rb O O O Ga O Rb Rb Rb Rb", "tags": "01001011010111000000111110000110010111011001010100001110001000111111111121122112221212221211211211112221111212112222212221212222212112111211211111111111111111", "positions_angstrom": [[6.141, 8.973, 7.351], [0.231, 3.505, 12.477], [9.391, 1.949, 9.111], [10.166, 5.298, 6.305], [0.92, 7.865, 10.008], [6.963, 2.756, 8.463], [8.348, 3.212, 9.266], [10.147, 8.812, 14.126], [1.742, 6.793, 5.533], [5.004, 8.643, 10.219], [8.683, 5.002, 6.911], [8.852, 0.291, 11.186], [6.72, 5.83, 13.509], [0.435, 10.461, 16.568], [5.403, 3.307, 6.506], [3.148, 7.397, 7.71], [1.824, 9.548, 8.034], [3.17, 6.574, 6.305], [3.683, 3.306, 8.483], [4.172, 9.455, 9.1], [4.176, 0.809, 13.07], [8.451, 1.94, 13.248], [8.969, 7.419, 10.806], [3.384, 3.364, 10.073], [4.456, 7.104, 10.301], [0.199, 6.823, 6.055], [8.494, 9.266, 6.627], [4.538, 7.1, 5.577], [6.724, 8.22, 5.056], [3.71, 1.899, 10.745], [2.553, 4.84, 12.861], [7.877, 6.436, 6.69], [0.592, 8.653, 8.621], [1.931, 3.891, 10.488], [10.077, 9.801, 9.104], [9.045, 0.416, 9.59], [0.018, 7.401, 11.291], [5.276, 10.063, 13.017], [7.638, 0.006, 8.865], [7.403, 7.266, 11.072], [1.691, 10.503, 17.649], [3.407, 5.007, 6.557], [8.854, 4.558, 8.484], [0.534, 5.912, 11.574], [5.357, 8.448, 5.994], [6.605, 8.509, 10.344], [4.016, 9.436, 6.336], [1.938, 10.414, 11.615], [8.147, 7.855, 5.845], [7.968, 3.675, 6.226], [6.979, 1.038, 6.518], [7.304, 10.127, 7.339], [3.273, 0.633, 11.675], [5.255, 5.691, 9.966], [6.728, 10.618, 12.712], [4.506, 4.257, 7.472], [0.11, 7.644, 7.457], [5.345, 5.358, 8.386], [4.593, 9.612, 11.514], [3.329, 9.028, 7.784], [9.567, 7.525, 5.077], [6.842, 2.643, 6.854], [8.103, 3.451, 10.813], [0.218, 8.279, 12.652], [5.08, 9.032, 14.175], [8.348, 0.443, 12.712], [4.501, 4.431, 10.631], [8.98, 9.87, 13.722], [6.782, 5.91, 10.425], [1.316, 4.518, 11.901], [7.932, 4.782, 13.317], [0.738, 9.63, 15.077], [10.411, 4.031, 23.716], [5.256, 10.128, 18.923], [10.437, 5.055, 20.017], [10.409, 10.721, 22.19], [5.16, 9.603, 21.903], [8.973, 6.79, 18.0], [5.271, 6.421, 19.496], [5.159, 6.881, 21.704], [5.16, 4.351, 21.894], [6.908, 4.032, 23.713], [7.509, 4.78, 17.274], [8.659, 9.606, 21.897], [5.227, 2.667, 19.791], [6.909, 5.47, 22.184], [10.412, 6.837, 23.655], [10.407, 1.588, 23.667], [9.296, 2.959, 18.391], [1.658, 9.601, 21.898], [6.979, 5.675, 20.07], [3.354, 5.763, 20.043], [1.659, 8.129, 23.287], [3.505, 10.47, 19.958], [0.725, 3.5, 16.58], [8.66, 4.356, 21.901], [9.9, 9.423, 17.272], [5.076, 3.831, 15.617], [1.513, 5.078, 17.702], [8.098, 8.741, 17.981], [5.167, 1.63, 21.706], [8.659, 6.884, 21.701], [3.406, 9.277, 23.717], [7.271, 3.106, 19.802], [6.304, 8.323, 19.159], [1.362, 2.682, 18.387], [3.693, 4.845, 14.558], [1.659, 2.882, 23.292], [8.536, 4.682, 19.102], [5.159, 8.13, 23.29], [3.757, 6.684, 15.194], [7.769, 10.705, 18.072], [10.412, 5.468, 22.184], [3.41, 6.835, 23.659], [1.664, 6.878, 21.701], [10.408, 9.278, 23.714], [3.409, 10.715, 22.189], [5.321, 7.892, 15.934], [6.909, 6.838, 23.658], [6.91, 9.279, 23.716], [8.66, 1.636, 21.706], [1.829, 1.114, 19.437], [1.661, 4.349, 21.897], [4.673, 9.304, 17.143], [3.411, 4.029, 23.714], [3.41, 5.467, 22.184], [8.659, 8.134, 23.286], [5.161, 2.884, 23.288], [3.412, 1.587, 23.658], [8.503, 1.46, 19.503], [1.656, 1.629, 21.709], [6.69, 0.522, 20.178], [5.123, 1.501, 18.226], [6.91, 10.722, 22.191], [8.596, 6.199, 16.083], [10.409, 0.556, 19.99], [5.25, 5.299, 13.169], [8.66, 2.883, 23.293], [5.087, 4.384, 18.758], [3.187, 2.813, 19.992], [6.914, 1.589, 23.666], [7.295, 8.301, 16.333], [2.251, 3.682, 15.382], [1.862, 4.413, 19.474], [0.109, 1.495, 16.172], [7.042, 7.213, 12.637], [3.623, 1.226, 15.892], [8.954, 3.53, 12.454], [1.655, 7.457, 16.652], [5.204, 6.519, 17.448], [9.816, 4.692, 15.85], [6.745, 6.283, 15.068], [5.686, 4.72, 17.054], [9.67, 7.502, 14.92], [0.571, 8.066, 19.642], [2.883, 7.686, 12.74], [7.782, 2.154, 15.986], [5.905, 2.852, 12.36]]}, "run_times": ["melt and quench of 2 cells with the learned potential PET-MAD, 64 runs (158 atoms): 2,617 to 5,335 s each on 4 vCPUs (AMD EPYC, Intel Xeon).", "r²SCAN relaxation, 125 runs (158 atoms): 124 to 1,173 s each on 16 vCPUs (AMD EPYC, Intel Xeon).", "HSE06 single point, 4 runs (158 atoms): 615 to 832 s each on 16 vCPUs (Intel Xeon)."]}